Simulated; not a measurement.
{"formula": "C8H3Cl2CuNO4", "space_group": "P2_1/c", "property": "orbital make-up of the electronic states", "method": {"name": "r²SCAN+rVV10, with Löwdin's projections of the states", "program": "our DFT code", "known_error": "In our tests on 61 crystals, our DFT code and VASP agreed within 0.05 eV on a centre and 1 point on a share nine times in ten, but another choice of orbitals often changes a share by 10 to 60% of itself, and typically moves a centre by 0.1 eV, or by 0.3 for an early metal's d and 0.7 for a metal's p."}, "notes": ["Our DFT code projects the states on free atoms' orbitals, made orthogonal by Löwdin's method, and our own script averages over energy, so counts and shares are approximate.", "A shell's centre is the mean energy of the middle 80% of its filled states, over all its element's atoms, and its marks are the means around their 10% and 90% points. Its count includes its share of the bonds, so a formally empty shell has one too.", "What a shell has below the lowest energy that is counted, as in the 2s bands of N, O and F, is left out, so its count can be short.", "Energies are from the valence-band top, and states are counted down to −12 eV. A shell may have gaps between its marks, so its centre is a mean and needn't be a level. Weight in a distant band can pull a mark far out, and the centre too.", "The shares of the highest filled and the lowest empty state are means over any states that are degenerate with them. Those within 0.3 eV can differ, since a flatter band nearby can outweigh that state.", "The rest of the states lies in shells that aren't named, such as most elements' outer s, or in no orbital, as between the atoms. Most metals' empty p shells aren't projected on, so their neighbours' counts and shares take in part of that weight.", "The remaining notes are on the crystal's structure and ground state.", "Without a U, the gap in r²SCAN+rVV10 of a compound with moments on an open d shell can be several times too narrow.", "r²SCAN+rVV10 can choose the wrong magnetic order, or give one to a crystal that really has none."], "values": {"filled_shells": {"Cu 3d": {"electrons_per_atom": 9.2, "centre_eV": -2.64, "lower_mark_eV": -5.3, "upper_mark_eV": -1.0}, "C 2p": {"electrons_per_atom": 2.3, "centre_eV": -5.79, "lower_mark_eV": -9.7, "upper_mark_eV": -1.7}, "O 2p": {"electrons_per_atom": 4.6, "centre_eV": -4.72, "lower_mark_eV": -8.3, "upper_mark_eV": -1.4}, "N 2p": {"electrons_per_atom": 3.7, "centre_eV": -3.97, "lower_mark_eV": -6.3, "upper_mark_eV": -2.4}, "H 1s": {"electrons_per_atom": 0.6, "centre_eV": -5.46, "lower_mark_eV": -7.4, "upper_mark_eV": -2.9}, "Cl 3p": {"electrons_per_atom": 5.0, "centre_eV": -3.41, "lower_mark_eV": -6.6, "upper_mark_eV": -1.5}}, "shares_within_0.3_eV_of_the_valence_band_top_percent": {"C 2p": 47, "Cl 3p": 25, "O 2p": 22, "Cu 3d": 3, "the rest": 2}, "shares_within_0.3_eV_of_the_conduction_band_bottom_percent": {"O 2p": 37, "C 2p": 33, "Cu 3d": 26, "the rest": 4}, "shares_of_the_highest_filled_state_percent": {"C 2p": 48, "Cl 3p": 25, "O 2p": 22, "Cu 3d": 3, "the rest": 2}, "shares_of_the_lowest_empty_state_percent": {"Cu 3d": 56, "O 2p": 29, "C 2p": 10, "the rest": 5}}, "structure": {"cell": {"a": 7.561, "b": 8.051, "c": 16.064, "beta": 95.75}, "sites": [["Cu", "4e", 0.0487, 0.1432, 0.4101], ["C", "4e", 0.0116, 0.0139, 0.1577], ["C", "4e", 0.0667, 0.1842, 0.1653], ["C", "4e", 0.2828, 0.6736, 0.044], ["C", "4e", 0.2998, 0.5757, 0.1251], ["C", "4e", 0.3823, 0.0715, 0.3764], ["C", "4e", 0.3996, 0.1722, 0.4564], ["C", "4e", 0.4341, 0.7252, 0.008], ["C", "4e", 0.467, 0.5279, 0.1619], ["O", "4e", 0.1253, 0.702, 0.0132], ["O", "4e", 0.1549, 0.5441, 0.1546], ["O", "4e", 0.2248, 0.0337, 0.3488], ["O", "4e", 0.255, 0.2002, 0.4873], ["N", "4e", 0.0325, 0.1228, 0.8492], ["H", "4e", 0.0494, 0.7644, 0.3336], ["H", "4e", 0.1378, 0.2172, 0.1118], ["H", "4e", 0.1537, 0.2015, 0.2229], ["Cl", "4e", 0.4166, 0.6541, 0.4196], ["Cl", "4e", 0.4881, 0.0822, 0.754]], "relaxed_in": "r²SCAN+rVV10", "starting_structure": "a measured one from the Crystallography Open Database"}, "ground_state": {"method": "r²SCAN+rVV10", "program": "our DFT code", "energy_above_hull_meV_per_atom": 354, "magnetic_order": "antiferromagnetic"}, "notes_on_the_results": {"notes": ["The remaining notes are on the crystal's structure and ground state.", "Its volume ends 7% smaller than in the measured structure from which it began. The calculation leaves out thermal and zero-point expansion."]}, "run_times": {"this_property": ["Our DFT code, r²SCAN+rVV10 single point with density of states (152 atoms, 3×3×3 k-mesh, 100-point k-mesh for the density of states, spin-polarised): 73 min on 16 vCPUs (AMD EPYC)."]}}